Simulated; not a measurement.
{"formula": "La3AlSn3", "space_group": "C2/m", "property": "Mössbauer parameters", "of": {"nucleus": "119Sn"}, "method": {"name": "r²SCAN", "program": "dft", "known_error": "In our tests its isomer shifts missed 27 measured ones by 0.12 mm/s on average, and its splittings were typically a quarter off, and too large for tin(II)."}, "notes": ["The parameters are for atoms at rest. Velocities are for the γ ray of 23.87 keV. The splitting has the sign of eQVzz, for the excited level's tabulated quadrupole moment Q of −132 mb (Stone, IAEA, INDC(NDS)-0833, 2021). A site's number counts its element's sites in the structure's order.", "The hyperfine field rests on the calculated magnetic order, leaves out its orbital and dipolar parts, and isn't given as a value. At Sb in Pd₂MnSb it was 15% too large (Phys. Rev. C 13, OSTI 7362589).", "The isomer shift is against CaSnO₃ or SnO₂, from the density at the nucleus by a straight line that is fitted to the measured shifts of 27 sites. How well it ranks similar crystals hasn't been tested.", "Spin–orbit coupling is left out, which can move the gradients at and beside Sn. In our tests it moved some heavy elements' by next to nothing, and Bi's in Bi₂Se₃ by over half.", "The gradients are those of the magnetic state, whose order, uneven filling of the orbitals or slight distortion can give a site a gradient or an asymmetry that the structure's symmetry forbids.", "Where the asymmetry is near 1, the signs and Vzz's axis say little."], "caution": "The crystal's structure or ground state is in some doubt; see the notes after the results.", "values": {"sites": {"Sn1": {"isomer_shift_mm_per_s": 1.95, "quadrupole_splitting_mm_per_s": 0.54, "Vzz_1e21_V_per_m2": 5.66, "asymmetry": 0.99, "contact_hyperfine_field_T": null}, "Sn2": {"isomer_shift_mm_per_s": 1.98, "quadrupole_splitting_mm_per_s": 1.34, "Vzz_1e21_V_per_m2": -16.2, "asymmetry": 0.03, "Vzz_axis": "along b", "contact_hyperfine_field_T": null}, "Sn3": {"isomer_shift_mm_per_s": 1.92, "quadrupole_splitting_mm_per_s": 1.19, "Vzz_1e21_V_per_m2": -13.5, "asymmetry": 0.62, "Vzz_axis": "along b", "contact_hyperfine_field_T": null}}, "mean_isomer_shift_mm_per_s": 1.95}, "structure": {"cell": {"a": 12.01, "b": 4.692, "c": 15.531, "beta": 108.59}, "sites": [["La", "4i", 0.0148, 0, 0.3828], ["La", "4i", 0.1033, 0, 0.9215], ["La", "4i", 0.2346, 0, 0.2311], ["Al", "4i", 0.2739, 0, 0.6187], ["Sn", "4i", 0.3471, 0, 0.4553], ["Sn", "4i", 0.3793, 0, 0.9237], ["Sn", "4i", 0.4849, 0, 0.7686]], "relaxed_in": "r²SCAN", "starting_structure": "a calculated one from the Alexandria database"}, "ground_state": {"method": "r²SCAN", "program": "dft", "energy_above_hull_meV_per_atom": 28, "magnetic_order": "ferromagnetic"}, "notes_on_the_results": {"notes": ["At Sn1 the asymmetry is so near 1 that the quadrupole splitting and Vzz have no sign.", "At Sn1 the calculation gives a contact hyperfine field of −2.8 T, counted as positive along the crystal's net spin moment.", "At Sn2 the calculation gives a contact hyperfine field of +0.7 T, counted as positive along the crystal's net spin moment.", "At Sn3 the calculation gives a contact hyperfine field of −1.2 T, counted as positive along the crystal's net spin moment.", "By Löwdin's projections, Sn1's valence shell holds 1.32 s and 2.82 p electrons, of which the p orbital along the axis of Vzz holds 0.97 electrons, and the two across it 0.92 each on average; Sn2's valence shell holds 1.38 s and 2.93 p electrons, of which the p orbital along the axis of Vzz holds 1.11 electrons, and the two across it 0.91 each on average; Sn3's valence shell holds 1.34 s and 2.96 p electrons, of which the p orbital along the axis of Vzz holds 1.10 electrons, and the two across it 0.93 each on average. These counts move charge from anions to cations, so they compare only between sites with like neighbours, and to about 0.03 electron. In our tests such counts followed large changes of a gradient, but not always those of about 10%. In a few test crystals an s electron was worth about +3.6 mm/s of shift, and a p electron −0.4.", "The remaining notes are on the crystal's structure and ground state.", "DFT often gives a metal weak moments that the real one lacks, so this one's may not be real."]}, "run_times": {"this_property": ["r²SCAN single point with electric field gradients, 2 runs (14 atoms, spin-polarised): 84 s (288 k-points) and 2.0 min (432 k-points) on 16 vCPUs (AMD EPYC).", "r²SCAN single point (14 atoms, 288 k-points, spin-polarised): 1.8 min on 16 vCPUs (AMD EPYC).", "Together these used 84 vCPU-minutes."]}}